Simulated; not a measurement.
{"formula": "NiCoO3", "space_group": "P-1", "property": "effective masses", "method": {"name": "r²SCAN+U without spin–orbit coupling or phonons, as the bare bands' conductivity masses, averaged over each edge's carriers at 300 K", "program": "The DFT code and BoltzTraP2 26.3.1"}, "notes": ["A carrier's mass is the harmonic mean over directions.", "The distance to the next band is the least at one k-point, among the states within 0.1 eV of the edge.", "The moments are held in their order, which a real crystal may have lost at 300 K. Another order, even of nearly the same energy, can halve or double a heavy mass.", "These masses can depend strongly on the U, and with the same U two codes differed by a quarter in one of our tests. Real carriers in such a crystal may hop as small polarons, which are left out.", "The remaining notes are on the crystal's structure and ground state.", "In our tests on oxides, the gap in r²SCAN with a U missed measured ones by 0.5 eV on average, and was about as often too wide as too narrow.", "r²SCAN+U can choose the wrong magnetic order, or give one to a crystal that really has none."], "caution": "Some of these results are doubtful; see the notes after them.", "structure": {"cell": {"a": 4.829, "b": 4.831, "c": 5.248, "alpha": 116.44, "beta": 90.66, "gamma": 119.27}, "sites": [["Ni", "2i", 0.146, 0.289, 0.4348], ["Co", "2i", 0.3372, 0.6858, 0.0261], ["O", "2i", 0.0612, 0.787, 0.2265], ["O", "2i", 0.276, 0.8208, 0.7633], ["O", "2i", 0.45, 0.5082, 0.2339]], "relaxed_in": "r²SCAN+U (U = 2.4 eV on Ni and 2.3 eV on Co)", "starting_structure": "a calculated one from the Materials Project"}, "values": {"electron_mass_mₑ": 3.9, "electron_masses_by_direction_mₑ": {"at 18° from [11−1]": 2.8, "at 18° from [111]": 4.6, "at 18° from b": 5.4}, "electron_density_of_states_mass_mₑ": 4.7, "effective_density_of_conduction_states_at_300_K_per_cm3": 2.6e+20, "distance_to_the_next_conduction_band_of_its_spin_eV": 0.06, "hole_mass_mₑ": 3.1, "hole_masses_by_direction_mₑ": {"at 24° from [111]": 1.9, "at 4° from [11−1]": 3.8, "at 22° from [011]": 5.2}, "hole_density_of_states_mass_mₑ": 7.5, "effective_density_of_valence_states_at_300_K_per_cm3": 5.1e+20, "distance_to_the_next_valence_band_of_its_spin_eV": 0.1}, "ground_state": {"method": "r²SCAN+U", "program": "dft", "energy_above_hull_meV_per_atom": 67, "magnetic_order": "antiferromagnetic"}, "notes_on_the_results": {"notes": ["The gap of these bands, 1.03 eV, is well under HSE06's, 2.02, but HSE06 can overstate the gaps of such compounds, so either may be the nearer.", "The magnetic cell is twice as large as the crystal's primitive cell. That folds the bands, so the next band can be the same one, brought from another wavevector.", "The remaining notes are on the crystal's structure and ground state.", "The crystal's relaxation began in space group P1 with 10 atoms in the primitive cell, and ended within 0.03 Å of the higher symmetry of space group P-1.", "Against the structure on which the magnetic orders were first compared, the lowest one's relaxation strains the crystal by up to 1.7% and shifts atoms by up to 0.04 Å."], "on_the_method": {"known_error": "We have no test on magnets or on bands as narrow as its electrons' and holes', whose masses depend strongly on the functional and the U, and whose real carriers often hop as small polarons."}}, "run_times": {"this_property": ["r²SCAN+U single point with band energies, 6 runs (20 atoms, 210 k-points, spin-polarised): from 23 s (bands at 2 k-points) to 57 s (bands at 320 k-points) on 16 vCPUs (AMD EPYC), summing to 4.3 min.", "BoltzTraP2, band interpolation and Boltzmann transport (20 atoms, 14 bands, 686 irreducible k-points): 15 s on 4 vCPUs (AMD EPYC).", "Together these used 70 vCPU-minutes."]}}